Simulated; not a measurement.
{"formula": "Ba2GaAsN", "space_group": "P2_1/m", "property": "band gap", "method": {"name": "HSE06, without phonons or spin–orbit coupling", "program": "dft", "known_error": "In our tests HSE06 closed several narrow gaps, of up to 0.3 eV, and an optical one of 0.75 eV. A zero can also be false where the real crystal has a lower symmetry."}, "notes": ["The calculation keeps the crystal's symmetry, so it could miss a gap that needs orbitals or charges to order, or atoms to pair."], "structure": {"cell": {"a": 7.047, "b": 4.096, "c": 9.645, "beta": 111.15}, "sites": [["Ba", "2e", 0.1955, 0.25, 0.3793], ["Ba", "2e", 0.2145, 0.25, 0.9722], ["Ga", "2e", 0.5332, 0.25, 0.7344], ["As", "2e", 0.6776, 0.25, 0.2922], ["N", "2e", 0.816, 0.25, 0.8371]], "relaxed_in": "r²SCAN+rVV10", "starting_structure": "a calculated one from the Alexandria database"}, "values": {"band_gap_eV": 0.0}, "ground_state": {"method": "r²SCAN+rVV10", "program": "dft", "energy_above_hull_meV_per_atom": 100, "band_gap_eV": 0.0, "magnetic_order": "none"}, "run_times": {"this_property": ["HSE06 single point with band energies (10 atoms, 70 k-points, bands at 11 k-points): 25 s on 16 vCPUs (AMD EPYC)."]}}